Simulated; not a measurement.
{"formula": "Mg2P2O7", "space_group": "C2/m", "property": "dielectric response", "method": {"name": "r²SCAN perturbation theory, at 0 K", "program": "dft", "known_error": "In our tests against measurements, in r²SCAN, electronic permittivities of main-group and closed-shell compounds were typically 4% too high (65 crystals), and static ones under 20 were 4% off (85, mostly measured at room temperature)."}, "notes": ["The indices and the reflectance, at normal incidence, hold well below the gap and above the vibrations, and the polarisability is by Clausius and Mossotti's relation. A single permittivity is a mean over directions, and the single index and the reflectance follow from the mean electronic permittivity. The principal indices are listed lowest first, and the birefringence is their spread.", "Tensors have x along a and y in the plane of a and b, and a Born tensor is that of the atom at its site's listed position, with a row for each direction of the field. An element's sites are numbered in the structure's order.", "The listed frequencies are harmonic, at Γ and transverse, with each degenerate set given once. Stability away from Γ wasn't calculated.", "The remaining notes are on the crystal's structure and ground state.", "The gap in r²SCAN is typically 20 to 30% too narrow, by our tests."], "values": {"static_permittivity": 8.29, "electronic_permittivity": 2.63, "ionic_permittivity": 5.66, "refractive_index": 1.62, "principal_refractive_indices": [1.612, 1.613, 1.645], "birefringence": 0.033, "reflectance_below_the_gap": 0.056, "electronic_polarisability_Å3_per_formula_unit": 9.88, "static_permittivity_tensor": [[10.1, 0, -2.48], [0, 7.15, 0], [-2.48, 0, 7.66]], "electronic_permittivity_tensor": [[2.7, 0, -0.02], [0, 2.6, 0], [-0.02, 0, 2.6]], "born_charges_e": [{"site": "Mg", "mean": 2.23, "tensor": [[2.19, 0, 0.02], [0, 2.25, 0], [0.03, 0, 2.25]]}, {"site": "P", "mean": 3.74, "tensor": [[4.3, 0, -0.15], [0, 3.42, 0], [-0.18, 0, 3.51]]}, {"site": "O1", "mean": -1.98, "tensor": [[-3.85, 0, 0.8], [0, -0.93, 0], [0.77, 0, -1.16]]}, {"site": "O2", "mean": -1.69, "tensor": [[-1.66, 0, -0.53], [0, -1.31, 0], [-0.39, 0, -2.1]]}, {"site": "O3", "mean": -1.65, "tensor": [[-1.45, -0.09, 0.13], [-0.04, -1.95, 0.52], [0.08, 0.55, -1.54]]}], "infrared_active_frequencies_cm-1": [68, 145, 206, 248, 358, 397, 435, 481, 524, 536, 572, 951, 1080, 1095, 1142], "permittivity_that_each_adds": [0.61, 0.27, 1.98, 0.16, 0.73, 0.45, 0.19, 0.0, 0.51, 0.06, 0.09, 0.12, 0.2, 0.19, 0.1], "other_optical_frequencies_cm-1": [196, 214, 248, 253, 371, 383, 397, 414, 432, 551, 571, 727, 1050, 1122, 1135], "highest_polar_longitudinal_frequency_cm-1": 1244}, "measured": ["Measured on Mg2P2O7 (P21/c): refractive index 1.602.", "Measured on Mg2P2O7 (α, P21/c): static permittivity 6.1 (ceramic, microwave frequency)."], "structure": {"cell": {"a": 6.462, "b": 8.288, "c": 4.507, "beta": 103.66}, "sites": [["Mg", "4g", 0, 0.3121, 0], ["P", "4i", 0.2198, 0, 0.4065], ["O", "2c", 0, 0, 0.5], ["O", "4i", 0.3811, 0, 0.7131], ["O", "8j", 0.2264, 0.1524, 0.2203]], "relaxed_in": "r²SCAN", "starting_structure": "a calculated one from the Materials Project"}, "ground_state": {"method": "r²SCAN", "program": "dft", "energy_above_hull_meV_per_atom": 0, "magnetic_order": "none"}, "notes_on_the_results": {"notes": ["Of the 5.66 that the ions add to the mean permittivity, 1.98 comes from the vibration at 206 cm⁻¹ (kinetic energy 70% Mg and 26% O), 0.73 from that at 358 cm⁻¹ (63% Mg and 31% O) and 0.61 from that at 68 cm⁻¹ (94% O). The polar vibrations' mean frequency, weighted by what each adds and taken over inverse squares, is 165 cm⁻¹.", "The lowest optical vibration's kinetic energy is 94% O, and the highest one's 89% O and 11% P.", "The structure's symmetry forbids piezoelectricity."]}, "run_times": {"this_property": ["r²SCAN DFPT Γ-point phonons, permittivity and Born charges with their ground state (11 atoms, 80 k-points, 80-point k-mesh for the density and further k-points of its own for the field's response): 13 s on 16 vCPUs (AMD EPYC)."]}}